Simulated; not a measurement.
{"film": "amorphous In–Ga oxide (In:Ga = 1:5)", "defect": "one added H", "series": "Added H atoms in amorphous In–Ga oxide (In:Ga = 1:5), from site to site", "method": "Plane-wave PAW DFT in our DFT code, at the one k-point (¼, ¼, ¼) and at the film's own fixed lattice. r²SCAN found the structures, with the middle of a smooth cutoff at 330 eV in the searches and then at 540 eV. HSE06, DD-PBE0 and HISS are single points at those structures, at 510 eV. DD-PBE0 has 1/ε∞ = 0.298 of exact exchange, by the film's calculated ε∞, and HISS is a double range-separated hybrid. An even number of electrons was relaxed without spin, and then tested for a lower magnetic state in r²SCAN, but in the hybrids only at saddles with a narrow gap. \"HSE06, relaxed\" is no single point, but has each structure converged again in HSE06. At each charge DFT relaxed starting structures about the site, and for a full shell that stayed there a learned potential proposed more. The lowest form at the site was taken, which needn't be the lowest in the cell. Where hops were searched, it then settled, step by step, into any lower minimum that it reaches with its electrons kept, either over less than 0.2 eV or, if that minimum is no hop away, by a way no higher than its lowest hop. Values are for the settled form unless they say otherwise. H was searched throughout one sphere, of radius 3.5 Å about an O, so its forms lie at different places. At +1 it's a hydroxyl. At −1 it was searched as H⁻ on metal, and separately as a hydroxyl beside two electrons that metals trap within 4.2 Å of the H, and a level takes the lower of those in each method unless it says otherwise. That second search mostly began by drawing two metals together as the O between them made way. It had no learned potential, hops or settling, so how fast its form arises is unknown, and charge 0 wasn't started from it. A hop moves an O or H by over 1.5 Å to another site, or changes what an H is bonded to. It keeps any trapped electrons at every minimum and saddle on its way, and in r²SCAN has a barrier back of at least 0.15 eV. Its barrier is r²SCAN's highest saddle over the start, with no zero-point energy or correction for images. Where it has several, those within 0.1 eV of that one were tested too, and some lower ones, as where its prefactor is large. Its rate adds the waiting time over any of them that lengthens the wait by a quarter or more in some method. An untested one may still be the slowest. A rate is along that one way, and counts no time in any minimum but the start. A hop's end may fall further. A single hop may be undone, so these aren't the activation energies of diffusion. Climbing-image nudged elastic bands (NEBs) ran towards the likeliest neighbouring minima. A saddle was sought at each hump, and any that converged was relaxed down both sides, until saddles, or NEBs with no hump, joined the two ends, or a few rounds had run. The lowest hops found are given, with each sort of end in turn. Rates are from harmonic transition-state theory with quantum modes and no thermal expansion, times Skodje and Truhlar's tunnelling factor for a parabolic barrier. A prefactor is one saddle's rate divided by exp(−barrier/kT), so it includes the zero-point energy, which the barrier leaves out. Every method's rate has r²SCAN's prefactor, in which any other mode within 15 cm⁻¹ of zero counts as 15. The modes are the whole cell's, at the lower cutoff. Structures and charges are r²SCAN's. In, Ga and Zn count as bonded to O within 2.65, 2.35 and 2.5 Å, and to H within 2.45, 2.2 and 2.25. A bond to O is broken or made if it passes that by 0.15 Å on both sides. Coordinates are in Å from the O, the vacant site, the H or the middle of two H.", "film's_making": "The film is modelled by 8 cubic, periodic and stoichiometric cells of 180 atoms, with no surface and no hydrogen of their own. A learned potential cooled each from a melt, at 10 K/ps from 1,900 to 700 K, at no pressure. r²SCAN relaxed the cells to zero pressure, though a cube keeps a shear stress of about 1 GPa, and aged them: it put a vacancy (neutral, and +2) or a proton at each O, or a hydride beside each metal atom, relaxed, undid that and relaxed again, and kept any form that was over 0.04 eV lower with no O–O or metal–metal bond. A wider search can still find lower ones. A sputtered or ALD film isn't made so, and its structure may differ.", "known_errors": "At 34 sites r²SCAN's search was repeated with twice the effort and another seed. Of their 50 lowest barriers, 37 stayed within 0.05 eV. The rest moved by a median of 24%, and three several-fold, mostly as the defect began in another form. At the full cutoff and with opposite finite differences, 12 hops' r²SCAN prefactors moved by 0.08 of a decade (root mean square; 20%), but the harmonic approximation itself wasn't tested. Converged again in cells eight times as large, in r²SCAN at the lower cutoff, 61 barriers moved by 0.10 eV (root mean square; 12% of their mean), and most where the defect rearranges the film widely. Nine more had saddles whose filled level lay over r²SCAN's conduction edge or within 0.3 eV of it, and at least four of those ionised. Even with their electrons kept at the defect, the nine fell by 25% on average (17% in HSE06 at those structures), and two by over 75%. At the same structures, 31 r²SCAN barriers differed in VASP by 0.05 eV (root mean square; 6%). Against the RPA at the same structures, 36 barriers of defects with H were on average 12% lower in r²SCAN, and 7 to 8% in HSE06 and DD-PBE0, while HISS's scattered by 12%. For 24 of bare vacancies, the root mean square difference was 5% in HSE06 and DD-PBE0, 10% in r²SCAN and 14% in HISS. ", "lab_check": "We found no measurement of single hops in a film, or of H⁻'s, so only H⁺'s long-range diffusion was tested. For H⁺ in crystalline In₂O₃, HSE06's diffusivity at 450 °C was 6 times the measured one, within our bar of 30 times, but its activation energy was 44% (0.21 eV) too high, which misses our bar of 25%. In amorphous InGaZnO₄, HSE06's diffusivity (a geometric mean of eight cells) was off from four measured ones by a factor of 12 (from the logarithms' root mean square), within the bar of 30, being about 12 times too low at 100 °C and 19 times too high at 400. Its activation energy was 54% (0.44 eV) over the slope through those four, which misses the bar of 25%, and the other methods' were 46 to 68% over. The search was widened after the first comparison, in which HSE06 had a factor of 14 and 61%. The four are from one study, by way of a later paper's figure, of films rich in H whose ratio we took to be 1:1:1, and don't lie on one line: deuterium's slope up to 200 °C is 0.89 eV, and H's from 300 °C is 1.29. In crystalline ZnO, where we set no bar as measured slopes disagree, HSE06's diffusivity at 300 °C was about 85 times two measured ones, which traps may lower. Models of films' anneals and transistors' drift that were built on like calculations have missed their tests against measurements.", "cell": {"atoms": "In12 Ga60 O108", "side_Å": 13.06, "film's_density_g/cm³": 5.5}, "site": "cell 3, site 161, an O that was chosen at random, apart from its cell's others", "charges": [{"charge": "+1", "start": {"hydrogen_is": "a hydroxyl", "hydrogen": [{"nearest_O_Å": 1.019, "next_O_Å": 1.54, "between_those_O_Å": 2.56, "nearest_O's_metals": "Ga at 1.85 Å (4 O), In at 2.12 Å (6 O)", "Bader_charge_e": 0.63}]}, "search": "18 relaxations at neighbouring places, 36 NEBs and 44 saddles, after pooling with another search in this cell", "hops": [{"hop": "the proton moves to another O", "saddles_on_the_way": 1, "H_moves_Å": [3.06], "film's_change": {"furthest_move": "O by 0.55 Å", "move_over_0.5_Å": "1 O"}, "saddle": {"its_unstable_mode_moves_most": "H", "hydrogen": [{"nearest_O_Å": 0.965, "next_O_Å": 2.1, "between_those_O_Å": 2.96, "nearest_O's_metals": "Ga at 1.87 Å (4 O), Ga at 1.89 Å (4 O)", "Bader_charge_e": 0.6}], "atoms_within_3.5_Å_of_the_moving_H_xyz": "H 0.00 0.00 0.00; O -0.52 -0.42 -0.70; O 1.20 -0.22 1.71; O -0.76 1.78 1.26; Ga -0.47 0.58 -2.30; Ga -1.14 -2.12 -0.21; Ga -0.38 0.40 2.41; Ga 0.44 2.58 0.12; O 0.34 2.11 -1.71; O -1.87 -0.65 1.92; Ga 1.54 -2.01 1.22; O -0.17 -2.75 1.22; O 2.09 -2.15 -0.52; O 2.27 2.20 0.34; Ga 2.71 0.95 1.64; O -3.19 0.79 -0.39; O 2.86 0.42 -1.78; O 0.41 -0.70 -3.34; O -0.29 -3.10 -1.59", "imaginary_wavenumber_cm⁻¹": 408}, "end": {"hydrogen_is": "a hydroxyl", "hydrogen": [{"nearest_O_Å": 0.983, "next_O_Å": 1.92, "between_those_O_Å": 2.83, "nearest_O's_metals": "Ga at 1.90 Å (5 O), Ga at 1.92 Å (4 O)", "Bader_charge_e": 0.61}]}, "end_over_the_start_eV": {"r²SCAN": 0.7, "HSE06": 0.8, "DD-PBE0": 0.84, "HISS": 0.95, "HSE06, relaxed": 0.79}, "barrier_eV": {"r²SCAN": 0.95, "HSE06": 0.98, "DD-PBE0": 0.98, "HISS": 0.99, "HSE06, relaxed": 0.98}, "barrier's_range_across_methods": {"eV": 0.04, "percent_of_their_mean": 4}, "zero-point_change_eV": -0.03, "rates": {"100 °C": {"prefactor_THz": 100.0, "log10_of_the_rate_per_second": {"r²SCAN": 1.2, "HSE06": 0.8, "DD-PBE0": 0.7, "HISS": 0.7, "HSE06, relaxed": 0.8}, "range_in_decades": 0.5, "H's_rate_over_D's": 1.2}, "250 °C": {"prefactor_THz": 120.0, "log10_of_the_rate_per_second": {"r²SCAN": 4.9, "HSE06": 4.6, "DD-PBE0": 4.6, "HISS": 4.6, "HSE06, relaxed": 4.7}, "range_in_decades": 0.3, "H's_rate_over_D's": 1.1}, "400 °C": {"prefactor_THz": 130.0, "log10_of_the_rate_per_second": {"r²SCAN": 7.0, "HSE06": 6.8, "DD-PBE0": 6.7, "HISS": 6.7, "HSE06, relaxed": 6.8}, "range_in_decades": 0.3, "H's_rate_over_D's": 1.2}}, "notes": ["In HISS there is little or no barrier back, so the end wouldn't last."]}, {"hop": "the proton moves to another O", "saddles_on_the_way": 3, "H_moves_Å": [5.69], "film's_change": {"furthest_move": "Ga by 0.87 Å", "move_over_0.5_Å": "1 Ga and 2 O", "bonds_broken": "1 Ga–O", "bonds_made": "1 Ga–O"}, "saddle": {"its_unstable_mode_moves_most": "H", "hydrogen": [{"nearest_O_Å": 1.177, "next_O_Å": 1.26, "between_those_O_Å": 2.41, "nearest_O's_metals": "Ga at 1.83 Å (4 O), Ga at 1.92 Å (5 O)", "Bader_charge_e": 0.62}], "atoms_within_3.5_Å_of_the_moving_H_xyz": "H 0.00 0.00 0.00; O 0.53 -0.33 0.99; O -0.59 -0.03 -1.11; Ga -0.01 -1.81 -1.09; O 1.32 1.90 -1.13; Ga 0.28 0.73 2.46; Ga 0.16 1.20 -2.41; Ga 2.21 -1.26 0.99; O -1.61 -2.35 -0.19; Ga 0.35 2.83 0.16; O 1.74 -1.26 -2.03; O 1.03 -2.80 0.13; Ga -2.85 -1.01 0.02; O 0.50 2.47 1.94; O -2.61 -0.23 1.80; O 3.07 0.58 0.67; O -1.43 2.84 -0.26", "imaginary_wavenumber_cm⁻¹": 688}, "end": {"hydrogen_is": "a hydroxyl", "hydrogen": [{"nearest_O_Å": 1.005, "next_O_Å": 1.64, "between_those_O_Å": 2.62, "nearest_O's_metals": "Ga at 1.94 Å (5 O), Ga at 1.98 Å (5 O)", "Bader_charge_e": 0.62}]}, "end_over_the_start_eV": {"r²SCAN": 0.71, "HSE06": 0.74, "DD-PBE0": 0.74, "HISS": 0.75, "HSE06, relaxed": 0.74}, "barrier_eV": {"r²SCAN": 1.58, "HSE06": 1.62, "DD-PBE0": 1.64, "HISS": 1.68, "HSE06, relaxed": 1.62}, "barrier's_range_across_methods": {"eV": 0.1, "percent_of_their_mean": 6}, "zero-point_change_eV": -0.09, "rates": {"100 °C": {"prefactor_THz": 72.0, "log10_of_the_rate_per_second": {"r²SCAN": -7.5, "HSE06": -8.0, "DD-PBE0": -8.3, "HISS": -8.8, "HSE06, relaxed": -8.0}, "range_in_decades": 1.3, "H's_rate_over_D's": 3.3}, "250 °C": {"prefactor_THz": 30.0, "log10_of_the_rate_per_second": {"r²SCAN": -1.8, "HSE06": -2.1, "DD-PBE0": -2.3, "HISS": -2.7, "HSE06, relaxed": -2.1}, "range_in_decades": 0.9, "H's_rate_over_D's": 2.3}, "400 °C": {"prefactor_THz": 20.0, "log10_of_the_rate_per_second": {"r²SCAN": 1.4, "HSE06": 1.2, "DD-PBE0": 1.0, "HISS": 0.7, "HSE06, relaxed": 1.2}, "range_in_decades": 0.7, "H's_rate_over_D's": 1.9}}}, {"hop": "the proton moves to another O", "saddles_on_the_way": 2, "at_the_highest": "a rearrangement on the way", "H_moves_Å": [3.78], "film's_change": {"furthest_move": "Ga by 1.18 Å", "move_over_0.5_Å": "3 Ga and 1 O", "bonds_broken": "3 Ga–O", "bonds_made": "6 Ga–O"}, "saddle": {"its_unstable_mode_moves_most": "O", "hydrogen": [{"nearest_O_Å": 0.992, "next_O_Å": 1.79, "between_those_O_Å": 2.78, "nearest_O's_metals": "Ga at 1.88 Å (4 O), Ga at 1.90 Å (4 O)", "Bader_charge_e": 0.59}], "moving_O's_metals": "Ga at 1.84 Å (4 O), Ga at 1.92 Å (5 O)", "atoms_within_3.5_Å_of_the_moving_O_xyz": "O 0.00 0.00 0.00; Ga -1.20 1.23 0.66; Ga 0.44 -1.10 1.51; O 1.75 0.35 1.98; Ga -0.52 -0.99 -2.42; Ga 2.60 0.55 0.38; O -2.64 0.01 0.89; O -1.09 -2.40 1.25; Ga -2.38 -1.68 0.16; O 1.81 -2.21 0.81; O -0.78 1.78 2.34; O -1.82 2.38 -0.68; O 0.89 -2.05 -2.12; O -1.89 -1.89 -1.59; O -1.21 0.66 -2.90; Ga -0.74 2.33 -2.23; O 3.17 -0.42 -1.07; O 0.93 2.83 -1.83", "imaginary_wavenumber_cm⁻¹": 63}, "end": {"hydrogen_is": "a hydroxyl", "hydrogen": [{"nearest_O_Å": 1.049, "next_O_Å": 1.4, "between_those_O_Å": 2.44, "nearest_O's_metals": "Ga at 1.87 Å (4 O), Ga at 1.97 Å (5 O)", "Bader_charge_e": 0.63}]}, "end_over_the_start_eV": {"r²SCAN": 1.21, "HSE06": 1.3, "DD-PBE0": 1.36, "HISS": 1.54, "HSE06, relaxed": 1.29}, "barrier_eV": {"r²SCAN": 1.61, "HSE06": 1.66, "DD-PBE0": 1.68, "HISS": 1.77, "HSE06, relaxed": 1.65}, "barrier's_range_across_methods": {"eV": 0.17, "percent_of_their_mean": 10}, "zero-point_change_eV": -0.01, "rates": {"100 °C": {"prefactor_THz": 12.0, "log10_of_the_rate_per_second": {"r²SCAN": -8.6, "HSE06": -9.3, "DD-PBE0": -9.6, "HISS": -10.9, "HSE06, relaxed": -9.2}, "range_in_decades": 2.3, "H's_rate_over_D's": 0.8}, "250 °C": {"prefactor_THz": 14.0, "log10_of_the_rate_per_second": {"r²SCAN": -2.3, "HSE06": -2.8, "DD-PBE0": -3.1, "HISS": -3.9, "HSE06, relaxed": -2.7}, "range_in_decades": 1.6, "H's_rate_over_D's": 0.8}, "400 °C": {"prefactor_THz": 16.0, "log10_of_the_rate_per_second": {"r²SCAN": 1.2, "HSE06": 0.8, "DD-PBE0": 0.6, "HISS": -0.1, "HSE06, relaxed": 0.8}, "range_in_decades": 1.3, "H's_rate_over_D's": 0.9}}}, {"hop": "the proton moves to another O", "saddles_on_the_way": 3, "at_the_highest": "H turns on its O", "H_moves_Å": [4.95], "film's_change": {"furthest_move": "O by 0.80 Å", "move_over_0.5_Å": "1 O and 1 Ga", "bonds_made": "2 Ga–O"}, "saddle": {"its_unstable_mode_moves_most": "H", "hydrogen": [{"nearest_O_Å": 0.966, "next_O_Å": 2.15, "between_those_O_Å": 2.99, "nearest_O's_metals": "Ga at 1.85 Å (4 O), Ga at 2.01 Å (5 O)", "Bader_charge_e": 0.6}], "atoms_within_3.5_Å_of_the_moving_H_xyz": "H 0.00 0.00 0.00; O 0.76 0.02 0.60; O -0.61 0.12 -2.06; Ga 0.28 -1.48 -1.67; Ga 0.51 1.15 2.04; O -1.28 -1.99 -0.66; O -2.35 0.09 1.25; Ga 2.50 -0.97 0.46; Ga -2.61 -0.72 -0.59; O 1.36 -2.38 -0.41; O 1.50 2.08 -1.62; O -0.47 -2.07 2.26; Ga 0.57 3.12 -0.38; O 0.75 2.83 1.42; Ga 0.40 1.49 -3.00; O 3.27 0.86 0.16; O 2.01 -0.90 -2.58; O -1.20 3.11 -0.80; O -0.64 0.60 3.34", "imaginary_wavenumber_cm⁻¹": 530}, "end": {"hydrogen_is": "a hydroxyl", "hydrogen": [{"nearest_O_Å": 1.0, "next_O_Å": 1.67, "between_those_O_Å": 2.64, "nearest_O's_metals": "Ga at 1.88 Å (4 O), Ga at 2.01 Å (5 O)", "Bader_charge_e": 0.62}]}, "end_over_the_start_eV": {"r²SCAN": 1.08, "HSE06": 1.15, "DD-PBE0": 1.17, "HISS": 1.27, "HSE06, relaxed": 1.15}, "barrier_eV": {"r²SCAN": 1.62, "HSE06": 1.68, "DD-PBE0": 1.69, "HISS": 1.74, "HSE06, relaxed": 1.68}, "barrier's_range_across_methods": {"eV": 0.13, "percent_of_their_mean": 8}, "zero-point_change_eV": -0.02, "rates": {"100 °C": {"prefactor_THz": 34.0, "log10_of_the_rate_per_second": {"r²SCAN": -8.3, "HSE06": -9.1, "DD-PBE0": -9.3, "HISS": -10.0, "HSE06, relaxed": -9.2}, "range_in_decades": 1.7, "H's_rate_over_D's": 1.3}, "250 °C": {"prefactor_THz": 36.0, "log10_of_the_rate_per_second": {"r²SCAN": -2.0, "HSE06": -2.6, "DD-PBE0": -2.8, "HISS": -3.2, "HSE06, relaxed": -2.6}, "range_in_decades": 1.2, "H's_rate_over_D's": 1.2}, "400 °C": {"prefactor_THz": 40.0, "log10_of_the_rate_per_second": {"r²SCAN": 1.5, "HSE06": 1.1, "DD-PBE0": 0.9, "HISS": 0.5, "HSE06, relaxed": 1.0}, "range_in_decades": 1.0, "H's_rate_over_D's": 1.2}}}]}, {"charge": "−1", "start": {"hydrogen_is": "H on metal", "hydrogen": [{"nearest_O_Å": 2.333, "its_metals": "Ga at 1.53 Å (3 O)", "Bader_charge_e": -0.36}]}, "search": "22 relaxations at neighbouring places, 19 NEBs and 22 saddles", "ionising": "It can give electrons to the conduction band, as it becomes a hydroxyl. In r²SCAN the lowest such way found has its top 1.27 eV over the start. That is only an upper bound, and has no rate, since the band lies well over its true edge at this k-point.", "hops": [{"hop": "H moves among the metals", "saddles_on_the_way": 3, "at_the_highest": "a rearrangement on the way", "H_moves_Å": [1.7], "film's_change": {"furthest_move": "O by 1.52 Å", "move_over_0.5_Å": "13 O and 5 Ga", "bonds_broken": "1 In–O and 6 Ga–O", "bonds_made": "5 Ga–O"}, "saddle": {"its_unstable_mode_moves_most": "O", "hydrogen": [{"nearest_O_Å": 2.301, "its_metals": "Ga at 1.57 Å (3 O), In at 2.29 Å (5 O)", "Bader_charge_e": -0.45}], "moving_O's_metals": "Ga at 1.88 Å (5 O), In at 2.02 Å (5 O), In at 2.20 Å (5 O)", "atoms_within_3.5_Å_of_the_moving_O_xyz": "O 0.00 0.00 0.00; Ga -0.40 1.82 -0.20; In 1.24 -1.60 0.02; In -1.48 -0.59 1.51; H 1.15 -0.40 1.96; O -2.09 1.16 0.50; Ga 1.67 1.08 1.88; O 1.25 2.02 -1.41; O -1.70 -1.95 -1.02; O -0.06 -2.38 1.57; O 0.43 2.43 1.48; Ga -1.39 -0.82 -2.39; O -0.96 0.92 -2.58; O 2.26 -0.75 -1.74; Ga 2.73 0.97 -1.10; O 3.16 1.22 0.74", "imaginary_wavenumber_cm⁻¹": 67}, "end": {"hydrogen_is": "H on metal", "hydrogen": [{"nearest_O_Å": 2.366, "its_metals": "Ga at 1.58 Å (3 O), In at 2.06 Å (5 O)", "Bader_charge_e": -0.48}]}, "end_over_the_start_eV": {"r²SCAN": 0.95, "HSE06": 0.91, "DD-PBE0": 0.91, "HISS": 0.9, "HSE06, relaxed": 0.91}, "barrier_eV": {"r²SCAN": 1.12, "HSE06": 1.03, "DD-PBE0": 1.01, "HISS": 0.96, "HSE06, relaxed": 1.02}, "barrier's_range_across_methods": {"eV": 0.16, "percent_of_their_mean": 16}, "zero-point_change_eV": 0.04, "rates": {"100 °C": {"prefactor_THz": 2.9, "log10_of_the_rate_per_second": {"r²SCAN": -2.7, "HSE06": -1.4, "DD-PBE0": -1.2, "HISS": -0.5, "HSE06, relaxed": -1.4}, "range_in_decades": 2.2, "H's_rate_over_D's": 0.9}, "250 °C": {"prefactor_THz": 3.9, "log10_of_the_rate_per_second": {"r²SCAN": 1.8, "HSE06": 2.7, "DD-PBE0": 2.9, "HISS": 3.4, "HSE06, relaxed": 2.7}, "range_in_decades": 1.6, "H's_rate_over_D's": 1.0}, "400 °C": {"prefactor_THz": 4.5, "log10_of_the_rate_per_second": {"r²SCAN": 4.3, "HSE06": 5.0, "DD-PBE0": 5.1, "HISS": 5.5, "HSE06, relaxed": 5.0}, "range_in_decades": 1.2, "H's_rate_over_D's": 1.0}}}, {"hop": "from H on metal to a hydroxyl", "saddles_on_the_way": 1, "H_moves_Å": [3.04], "film's_change": {"furthest_move": "O by 1.13 Å", "move_over_0.5_Å": "8 O and 4 Ga", "bonds_broken": "4 Ga–O", "bonds_made": "1 In–O and 2 Ga–O"}, "saddle": {"its_unstable_mode_moves_most": "H", "hydrogen": [{"nearest_O_Å": 1.293, "next_O_Å": 2.36, "between_those_O_Å": 3.12, "nearest_O's_metals": "Ga at 1.85 Å (4 O), Ga at 1.85 Å (4 O)", "Bader_charge_e": 0.07}], "atoms_within_3.5_Å_of_the_moving_H_xyz": "H 0.00 0.00 0.00; O -0.72 -1.07 0.08; Ga 0.64 1.50 -0.23; Ga 0.78 -1.71 -0.81; O -1.16 1.87 -0.86; O 1.59 -0.57 1.87; Ga -1.42 -1.28 1.77; O 2.47 -1.14 -0.77; In -1.28 0.47 -2.48; O 0.73 2.26 1.57; O 0.17 -1.32 -2.53; Ga 0.75 0.81 2.74; O -1.06 0.17 2.88; O 2.29 2.22 -0.89", "imaginary_wavenumber_cm⁻¹": 954}, "end": {"hydrogen_is": "a hydroxyl", "hydrogen": [{"nearest_O_Å": 0.986, "next_O_Å": 1.74, "between_those_O_Å": 2.67, "nearest_O's_metals": "Ga at 1.88 Å (4 O), Ga at 2.00 Å (4 O)", "Bader_charge_e": 0.61}], "trapped_electrons": {"of_the_highest_filled_level": "Ga with 3 O has 28% (and gains 0.85 e), Ga with 4 O has 12% (and gains 0.22 e)", "closest_of_those_metals": "Ga–Ga at 2.45 Å, against 3.12 in the perfect film"}}, "end_over_the_start_eV": {"r²SCAN": 0.61, "HSE06": 0.5, "DD-PBE0": 0.54, "HISS": 0.64, "HSE06, relaxed": 0.5}, "barrier_eV": {"r²SCAN": 1.57, "HSE06": 1.62, "DD-PBE0": 1.68, "HISS": 1.78, "HSE06, relaxed": 1.62}, "barrier's_range_across_methods": {"eV": 0.22, "percent_of_their_mean": 13}, "zero-point_change_eV": -0.06, "rates": {"100 °C": {"prefactor_THz": 160.0, "log10_of_the_rate_per_second": {"HSE06": -7.7, "DD-PBE0": -8.5, "HISS": -9.9, "HSE06, relaxed": -7.7}, "range_in_decades": 2.2, "H's_rate_over_D's": 2.6}, "250 °C": {"prefactor_THz": 82.0, "log10_of_the_rate_per_second": {"HSE06": -1.7, "DD-PBE0": -2.3, "HISS": -3.3, "HSE06, relaxed": -1.7}, "range_in_decades": 1.6, "H's_rate_over_D's": 1.9}, "400 °C": {"prefactor_THz": 61.0, "log10_of_the_rate_per_second": {"HSE06": 1.7, "DD-PBE0": 1.2, "HISS": 0.4, "HSE06, relaxed": 1.7}, "range_in_decades": 1.2, "H's_rate_over_D's": 1.7}}, "notes": ["At the saddle, in r²SCAN, the highest filled level lies over the conduction edge or within 0.3 eV of it, so in a larger cell the band may take its electrons."]}]}], "note_on_the_runs": "A run of rough relaxations has up to four, with the time of all and the steps of the longest.", "run_times": ["rough r²SCAN relaxations of a search, in our DFT code, 12 runs (181 atoms): 89 to 725 s each on 4 vCPUs (AMD EPYC).", "rough r²SCAN bands, with their saddles and descents, in our DFT code, 31 runs (181 atoms): 190 to 4,260 s each on 8 vCPUs (AMD EPYC, Intel Xeon).", "rough r²SCAN bands, with their saddles and descents, in our DFT code, 24 runs (181 atoms): 275 to 4,306 s each on 4 vCPUs (AMD EPYC, Intel Xeon).", "a rough r²SCAN saddle and its descents, in our DFT code (181 atoms): 510 s on 4 vCPUs (AMD EPYC).", "r²SCAN saddle search and single point, in our DFT code, 7 runs (181 atoms): 242 to 1,014 s each on 8 vCPUs (AMD EPYC, AMD EPYC 9755, Intel Xeon).", "single points in HSE06, DD-PBE0, HISS, with the search for lower states, in our DFT code, 12 runs (181 atoms): 40 to 117 s each on one H100.", "HSE06 saddle search and single point, in our DFT code, 6 runs (181 atoms): 29 to 45 s each on one H100.", "r²SCAN relaxation and single point, in our DFT code, 6 runs (181 atoms): 231 to 733 s each on 8 vCPUs (AMD EPYC, AMD EPYC 9755, Intel Xeon).", "HSE06 relaxation and single point, in our DFT code, 6 runs (181 atoms): 23 to 38 s each on one H100.", "the whole cell's rough r²SCAN force constants, by finite differences, in our DFT code, 8 runs (181 atoms): 189 to 255 s each on one H100."]}